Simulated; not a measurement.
{"formula": "YbBi2", "space_group": "Cmcm", "property": "vacancy", "of": {"defect": "Bi vacancy", "site": ["Bi", "4c", 0, 0.7447, 0.25], "charge": 0}, "method": {"name": "r²SCAN+rVV10 supercell, relaxed in a fixed cell", "program": "dft", "known_error": "In 25 pure metals the vacancy's energy was 0.3 eV from the measured one on average and up to 1.1 eV off; no alloy or metallic compound was checked, and of magnetic compounds only two oxides, whose O vacancies were 0.3 and 0.9 eV too high."}, "notes": ["It is in a supercell of 54 atoms that repeats every 10.8 Å.", "Without a U, a semilocal functional misjudges the 4f shell of Yb. So a vacancy that changes the number of 4f electrons may be 1 eV or more off, and in an oxide one that adds to them is probably too cheap.", "In the compound the chemical potential of Bi is at most its element's, and wherever it is lower, the vacancy costs less by as much.", "An element's sites are numbered in the order in which the structure lists them.", "The values leave out spin–orbit coupling.", "The remaining notes are on the crystal's structure and ground state.", "r²SCAN binds trivalent Yb too weakly, by about 0.6 eV for each Yb atom beyond its usual error, and divalent YbCl₂ by 0.4, in our tests against measurement. It also puts Yb's filled 4f levels too high, which narrows the gap of a compound of divalent Yb or closes it."], "caution": "The crystal's structure or ground state is in some doubt; see the notes after the results.", "values": {"formation_energy_with_its_atom_put_in_its_element_eV": 0.82, "the_same_with_no_atom_moved_eV": 1.15, "element_as": "rhombohedral Bi (space group R-3m)", "change_of_net_moment_muB": 0.0}, "structure": {"cell": {"a": 4.577, "b": 16.763, "c": 4.573}, "sites": [["Yb", "4c", 0, 0.0996, 0.25], ["Bi", "4c", 0, 0.4333, 0.25], ["Bi", "4c", 0, 0.7447, 0.25]], "relaxed_in": "r²SCAN+rVV10", "starting_structure": "a calculated one from the Materials Project"}, "ground_state": {"method": "r²SCAN+rVV10", "program": "dft", "energy_above_hull_meV_per_atom": 0, "magnetic_order": "none"}, "notes_on_the_results": {"notes": ["Of the sites that DFT relaxed, the cheapest is Bi2.", "Relaxing moves the nearest atoms: 6 Bi by 0.08 to 0.27 Å inwards; 4 Yb by 0.08 Å outwards on average.", "One Bi lies 9.7 Å away, about as far as the supercell reaches, yet its bond to one Bi, which is 6.5 Å from the defect, goes from 3.24 to 3.36 Å. So the distortion may be that of the defect and its copies together, and a lone one's may differ. A learned potential (PET-OMat) gave DFT its first guesses, and found no other low minimum by pushing the atoms around this vacancy. Also relaxed: Bi1, 0.08 eV higher (its largest move is Bi's 0.49 Å).", "The remaining notes are on the crystal's structure and ground state.", "Spin–orbit coupling takes the ground state's density of states at the Fermi level from 0.53 to 0.81 per eV per atom. So large a change may come from a sharp peak, and is then unreliable."]}, "run_times": {"this_property": ["The learned potential PET-OMat, relaxations of a supercell with a vacancy (53 atoms, 2 defect positions): 49 s on 16 vCPUs (AMD EPYC).", "r²SCAN+rVV10 relaxation in a fixed cell, 4 runs (16 k-points): from 55 s (54 atoms, 4 steps) to 2.9 min (53 atoms, 6 steps) on 16 vCPUs, summing to 7.2 min.", "r²SCAN+rVV10 single point, 11 runs: from 9 s (6 atoms, 972 k-points) to 3.0 min (53 atoms, 16 k-points, spin-polarised) on 16 vCPUs, summing to 16 min.", "r²SCAN+rVV10 single point (6 atoms, 144 k-points): 11 s on 4 vCPUs (Intel Xeon).", "Together these used 6.5 vCPU-hours.", "Its runs, timed or not, include those on the perfect crystal, but not any shared ones behind its element's energy."]}}